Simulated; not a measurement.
{"formula": "Sc4Au3Zn", "space_group": "R-3m", "property": "Mössbauer parameters", "of": {"nucleus": "197Au"}, "method": {"name": "r²SCAN", "program": "dft", "known_error": "Those of linear gold(I) were 11 to 38% too small, and those of square-planar gold(III) up to 1.9 mm/s off, most of all where the measured one is near zero."}, "notes": ["Spin–orbit coupling is left out, which can move the gradients at and beside Au. In our tests it moved some heavy elements' by next to nothing, and Bi's in Bi₂Se₃ by over half.", "The line was fitted to shifts from −1.47 to +2.45 mm/s, so one outside that range may be further off."], "structure": {"cell": {"a": 4.759, "c": 23.504}, "sites": [["Sc", "6c", 0, 0, 0.1234], ["Sc", "6c", 0, 0, 0.3744], ["Au", "3a", 0, 0, 0], ["Au", "6c", 0, 0, 0.2425], ["Zn", "3b", 0, 0, 0.5]], "relaxed_in": "r²SCAN", "starting_structure": "a calculated one from the Alexandria database"}, "values": {"sites": {"Au1": {"isomer_shift_mm_per_s": null, "quadrupole_splitting_mm_per_s": 0.32, "Vzz_1e21_V_per_m2": 3.01, "asymmetry": 0, "Vzz_axis": "along c (towards a neighbouring Sc)"}, "Au2": {"isomer_shift_mm_per_s": null, "quadrupole_splitting_mm_per_s": 0.47, "Vzz_1e21_V_per_m2": 4.48, "asymmetry": 0, "Vzz_axis": "along c (towards a neighbouring Sc)"}}}, "ground_state": {"method": "r²SCAN", "program": "dft", "energy_above_hull_meV_per_atom": 2, "magnetic_order": "none"}, "notes_on_the_results": {"notes": ["The parameters are for atoms at rest. Velocities are for the γ ray of 77.3 keV. The splitting has the sign of eQVzz, for the ground level's tabulated quadrupole moment Q of +547 mb (Stone, IAEA, INDC(NDS)-0833, 2021). A site's number counts its element's sites in the structure's order.", "At Au1 the isomer shift comes out as +6.35 mm/s.", "At Au2 the isomer shift comes out as +5.70 mm/s.", "By Löwdin's projections in the DFT code, Au1's d orbitals hold 9.59 electrons, and dxy + dx²−y² − (dxz + dyz)/2 − dz² is −0.01, with z along the axis of Vzz; Au2's d orbitals hold 9.58 electrons, and dxy + dx²−y² − (dxz + dyz)/2 − dz² is 0.00, with z along the axis of Vzz. These counts move charge from anions to cations, so they compare only between sites with like neighbours, and to about 0.03 electron. A positive imbalance makes Vzz more positive, but uneven p orbitals, which aren't counted, often outweigh it.", "The isomer shift is against a source in Pt, from the density at the nucleus by a straight line that is fitted to the measured shifts of 12 sites. It misses those by nearly a fifth of their range, so the shift isn't given as a value."]}, "run_times": {"this_property": ["r²SCAN single point with electric field gradients (8 atoms, 2,916 k-points): 57 s on 4 vCPUs (Intel Xeon).", "r²SCAN single point with electric field gradients on a coarser k-mesh as a check (8 atoms, 1,323 k-points): 75 s on 4 vCPUs (Intel Xeon).", "r²SCAN single point (8 atoms, 784 k-points): 19 s on 4 vCPUs (AMD EPYC).", "Together these used 10 vCPU-minutes."]}}